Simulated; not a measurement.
{"formula": "Sr4Nb2O9", "space_group": "P1", "property": "relaxed structure and formation energy", "method": {"name": "r²SCAN", "program": "dft", "known_error": "On oxides and halides in our tests, it missed measured formation enthalpies by 0.07 eV per atom and volumes by 1% on average. Its competing phases and elements may have used any of our builds. Put on one zero, their energies agreed within 0.13 meV per atom in nine of ten, but about one magnetic run in fifty ended in another state."}, "notes": ["The hull is built from a list of measured and predicted phases of these elements, in the same method. Most of those were relaxed by a learned potential and then loosely by DFT, which in a few left the potential's cell as it was.", "In our tests the cohesive energies of 22 transition metals missed by 0.4 eV per atom on average, and a compound carries its elements' errors in proportion.", "A label such as Sr1 counts that element's sites, in the structure's order.", "The formation energy is relative to fcc Sr (ferromagnetic in r²SCAN, unlike the real metal; the moments lower that metal by about 8 meV per Sr atom), bcc Nb and O₂ molecules.", "In a wide-gap oxide of Ti, V, Nb, Ta, Mo or W, the gap in r²SCAN is typically 0 to 15% below the measured edge of absorption, by our tests."], "caution": "Some of these results are doubtful; see the notes after them.", "structure": {"cell": {"a": 5.977, "b": 6.058, "c": 15.196, "alpha": 94.51, "beta": 93.47, "gamma": 117.42}, "sites": [["Sr", "1a", 0, 0, 0], ["Sr", "1a", -0.0051, 0.0394, 0.5217], ["Sr", "1a", 0.2112, 0.5609, 0.7383], ["Sr", "1a", 0.3313, 0.6121, 0.1759], ["Sr", "1a", 0.6115, 0.3361, 0.8935], ["Sr", "1a", 0.6446, 0.2631, 0.1214], ["Sr", "1a", 0.7285, 0.3522, 0.371], ["Sr", "1a", 0.8878, 0.9057, 0.7697], ["Nb", "1a", 0.0441, -0.0316, 0.2615], ["Nb", "1a", 0.2585, 0.5906, 0.9561], ["Nb", "1a", 0.3401, 0.711, 0.4508], ["Nb", "1a", 0.5269, 0.1444, 0.6616], ["O", "1a", -0.0167, 0.1461, 0.1767], ["O", "1a", -0.0676, 0.3776, 0.011], ["O", "1a", -0.0006, 0.1155, 0.3638], ["O", "1a", 0.0607, 0.6934, 0.8742], ["O", "1a", 0.0921, 0.4877, 0.5076], ["O", "1a", 0.1665, 0.6853, 0.3416], ["O", "1a", 0.1566, 0.2788, 0.8658], ["O", "1a", 0.176, 0.9099, 0.6453], ["O", "1a", 0.3897, 0.0661, 0.2485], ["O", "1a", 0.3318, 0.858, 0.0517], ["O", "1a", 0.47, 0.0434, 0.5088], ["O", "1a", 0.4084, 0.4232, 0.0374], ["O", "1a", 0.5412, 0.0208, 0.7686], ["O", "1a", 0.5601, 0.4585, 0.6984], ["O", "1a", 0.5762, 0.7403, 0.9034], ["O", "1a", 0.6138, 0.6477, 0.447], ["O", "1a", 0.7682, 0.6444, 0.2291], ["O", "1a", 0.8542, 0.1709, 0.6493]], "relaxed_in": "r²SCAN", "before_relaxation": {"source": "a calculated one from the Materials Project", "space_group": "P1", "cell": {"a": 6.016, "b": 6.021, "c": 15.743, "alpha": 94.03, "beta": 94.11, "gamma": 118.5}, "sites": [["Sr", "1a", 0, 0, 0], ["Sr", "1a", 0.0255, 0.09, 0.5198], ["Sr", "1a", 0.2629, 0.6325, 0.7272], ["Sr", "1a", 0.3832, 0.6879, 0.1551], ["Sr", "1a", 0.644, 0.3395, 0.9029], ["Sr", "1a", 0.7035, 0.3458, 0.1197], ["Sr", "1a", 0.749, 0.4183, 0.3622], ["Sr", "1a", 0.929, 0.9592, 0.7686], ["Nb", "1a", 0.0861, 0.0347, 0.2597], ["Nb", "1a", 0.3166, 0.6437, 0.9437], ["Nb", "1a", 0.3604, 0.7624, 0.4496], ["Nb", "1a", 0.5742, 0.2142, 0.6562], ["O", "1a", 0.0223, 0.2058, 0.1717], ["O", "1a", 0.0335, 0.4804, 0.0229], ["O", "1a", 0.0874, 0.2255, 0.3581], ["O", "1a", 0.0922, 0.7012, 0.86], ["O", "1a", 0.0945, 0.5296, 0.5012], ["O", "1a", 0.1915, 0.788, 0.3485], ["O", "1a", 0.1959, 0.2864, 0.8864], ["O", "1a", 0.2158, 0.9642, 0.6453], ["O", "1a", 0.4204, 0.1037, 0.2318], ["O", "1a", 0.4249, 0.9809, 0.0179], ["O", "1a", 0.5016, 0.093, 0.5136], ["O", "1a", 0.5599, 0.5884, 0.036], ["O", "1a", 0.5967, 0.1063, 0.7657], ["O", "1a", 0.5982, 0.5357, 0.6775], ["O", "1a", 0.6153, 0.7684, 0.8789], ["O", "1a", 0.6412, 0.7064, 0.4418], ["O", "1a", 0.7875, 0.7049, 0.2342], ["O", "1a", 0.9035, 0.2327, 0.647]]}}, "values": {"formation_energy_eV_per_atom": -3.095, "energy_above_hull_meV_per_atom": 87, "cohesive_energy_eV_per_atom": 6.14, "band_gap_eV": 3.66, "gap_is_direct": true, "least_direct_gap_eV": 3.66, "density_g_per_cm3": 4.67, "volume_Å3_per_atom": 16.13, "magnetic_order": "none", "dimensions_of_bonding": 3, "is_polar": true, "nearest_neighbours_Å": {"Nb–O": 1.81, "Sr–O": 2.38}, "neighbours": {"Sr1, Sr3 and Sr7": "7 O at 2.43 to 2.99 Å [more O from 3.49 Å]", "Sr2": "7 O (5 at 2.38 to 2.53 and 2 at 2.85 to 3.14 Å) [1 more O at 3.64 Å]", "Sr4": "7 O at 2.49 to 3.09 Å [1 more O at 3.60 Å]", "Sr5": "7 O (6 at 2.45 to 2.69 and 1 at 3.14 Å) [2 more O at 3.48 to 3.53 Å]", "Sr6": "6 O at 2.39 to 2.55 Å", "Sr8": "7 O at 2.38 to 2.77 Å", "Nb1": "5 O (4 at 1.83 to 1.90 and 1 at 2.52 Å)", "Nb2": "6 O at 1.94 to 2.06 Å [NbO₆ octahedron, angles 83 to 99°]", "Nb3": "4 O at 1.81 to 1.91 Å [NbO₄ tetrahedron, angles 102 to 116°]", "Nb4": "5 O (4 at 1.86 to 1.91 and 1 at 2.32 Å) [NbO₅ square pyramid]", "O1, O8, O9, O10, O13, O17 and O18": "1 Nb at 1.86 to 1.96 Å and 3 Sr at 2.38 to 2.85 Å", "O2": "1 Nb at 2.05 Å and 4 Sr (3 at 2.39 to 2.49 and 1 at 3.09 Å)", "O3, O5 and O16": "1 Nb at 1.81 to 1.85 Å and 2 Sr at 2.43 to 2.69 Å", "O4, O7, O12 and O15": "1 Nb at 1.94 to 2.06 Å and 4 Sr at 2.38 to 2.99 Å", "O6": "2 Nb at 1.86 and 2.52 Å and 2 Sr at 2.56 and 2.83 Å", "O11": "2 Nb at 1.91 and 2.32 Å (124° apart) and 3 Sr (1 at 2.85, 1 at 2.94 and 1 at 3.14 Å)", "O14": "1 Nb at 1.86 Å and 3 Sr (1 at 2.53, 1 at 2.60 and 1 at 3.14 Å)"}, "shortest_distances_of_other_pairs_Å": {"Sr–Nb": 3.28, "Sr–Sr": 3.46, "Nb–Nb": 3.73}, "lowest_mixture_of_other_formulas": [{"formula": "Sr6Nb2O11", "space_group": "P1", "share_of_atoms": 0.543, "formation_energy_eV_per_atom": -3.145, "structure_is_from": "Alexandria"}, {"formula": "Sr5Nb4O15", "space_group": "P-3c1", "share_of_atoms": 0.457, "formation_energy_eV_per_atom": -3.215, "structure_is_from": "the Materials Project"}], "energy_above_that_mixture_meV_per_atom": 82}, "notes_on_the_results": {"notes": ["DFT reaches this structure both by itself and after a learned potential has taken the relaxation's first steps. No distortion of lower symmetry was looked for, except any that an order of spins or orbitals brings, so the crystal may be unstable against one.", "The crystal's relaxation moved far from the starting structure.", "Through its 6 to 7 O, each Sr shares faces with 0 to 3 Sr and 0 to 1 Nb, edges with 1 to 7 Sr and 0 to 3 Nb, and corners with 0 to 7 Sr and 0 to 6 Nb. Through its 4 to 6 O, each Nb shares faces with 0 to 4 Sr, edges with 2 to 5 Sr, and corners with 5 to 9 Sr and 0 to 2 Nb (Nb–O–Nb 124 to 135°).", "The crystal lies 87 meV per atom above another structure of this formula, one from the Materials Project in space group P6_3/m. That structure has a formation energy of −3.182 eV per atom and 15.7 Å³ per atom, and is listed with 30 atoms in its primitive cell. On its own mesh of k-points, that structure's gap is 4.3 eV in r²SCAN.", "No moments survive from a start with parallel spins.", "The band gap is direct, at Γ. The valence bands are as high at the zone-boundary point k = (0, 0, 0.5), to within 0.01 eV. Here k is in the reciprocal axes of the conventional cell."]}, "run_times": {"relaxation_and_ground_state": ["The learned potential PET-MAD, first guess at the structure, which DFT may not use (30 atoms): 15 s on 4 vCPUs (AMD EPYC).", "r²SCAN single point, 3 runs (30 atoms): from 20 s (24 k-points, spin-polarised) to 35 s (96 k-points) on 16 vCPUs (AMD EPYC), summing to 76 s.", "r²SCAN relaxation, 2 runs (30 atoms, 9 steps): 24 s (16 k-points) and 29 s (24 k-points) on 16 vCPUs (AMD EPYC).", "r²SCAN single point with band energies, 2 runs (30 atoms, 24 k-points): 19 s (bands at 14 k-points) and 46 s (bands at 101 k-points) on 16 vCPUs (AMD EPYC).", "Together these used 53 vCPU-minutes."]}}